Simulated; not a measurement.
{"material": "amorphous SiO₂/largely crystalline HfO₂ with an oxide layer of 75% Sn and 25% La", "family": "dipole layers between amorphous silica and largely crystalline hafnia", "design": {"dopant": "Sn", "codopant": "La", "share": 25}, "added_cations_1e14_per_cm2": {"La": 1.81, "Sn": 5.44}, "method": "Learned potentials made this structure. NEP89 quenched the two films, and PET-MAD relaxed them, and then, with every mass set to 25 u, melted the middle of the stack at 5000 K, held it at 3200 K for 4.5 ps, cooled it to 1400 K in 9 ps and then to 100 K, and relaxed it. r²SCAN at 500 eV (PAW, Γ point, dipole correction) then relaxed it for up to 12 steps, towards 0.12 eV/Å. Atoms tagged 0 stayed where the potentials put them, and those tagged 2 moved as one body. The undoped stacks' and crystalline oxides' values were calculated beforehand in the DFT code, with the same PAW files. A threshold shift is the vacuum step of a blank, which is the same stack with a layer of HfO₂, less this stack's.", "check_against_measurements": "This method missed its check: for six elements, differences between mean shifts were 0.32 V off, where 0.25 was allowed and predicting no change gives 0.44. That supports a large change's direction, and not its size. The other quantities are unchecked. No measured shift was compared for Sn.", "limits": "There is no silicon channel, gate metal or fixed charge, and the layer was put at the interface by hand. The potentials have no explicit long-range electrostatics. PET-MAD's energies favour large dipoles more than r²SCAN's do, so it probably exaggerates differences between layers. The slab's free faces can set its gap. The melt's height is fixed by an assumed volume for each oxide, which the added thickness mostly repeats.", "note": "This is one small glass. Its step scatters from glass to glass by 0.6 to 1.2 V, depending on the layer, so only the mean of many is a prediction. A state's shares are as the DFT code divides it among the atoms, and another division would give other shares.", "zero_of_the_shifts": "The blank only adds HfO₂ to HfO₂, which should shift nothing, yet its vacuum step lies 0.26 ± 0.05 V from that of the stack with no layer, for an unknown cause. So the zero of these shifts is unsure by about that much, and those from the blank were mostly more negative than the measured ones. This layer's mean shift is negative from the blank and positive from the stack with no layer, so the calculation doesn't show which way it moves a threshold.", "threshold_shift_of_all_cells_V": {"mean": -0.218, "standard_error": 0.074, "cells": 124, "mean_from_the_stack_with_no_layer": 0.048}, "r2SCAN": {"vacuum_step_hafnia_less_silica_eV": 0.99, "slab_gap_eV": 1.839, "highest_filled_state_shares": {"Si": 0.0, "O": 0.95, "Hf": 0.05, "Sn": 0.0, "La": 0.0}, "lowest_empty_state_shares": {"Si": 0.55, "O": 0.45, "Hf": 0.0, "Sn": 0.0, "La": 0.0}, "threshold_shift_V": -3.011, "largest_force_left_eV_per_angstrom": 0.108, "dopants": {"La": {"effective_coordination_number": 6.42, "oxygen_bond_angstrom": 2.462, "share_of_its_oxygens_on_Si": 0.23, "share_of_its_oxygens_on_Hf": 0.62}, "Sn": {"effective_coordination_number": 4.5, "oxygen_bond_angstrom": 2.01, "share_of_its_oxygens_on_Si": 0.48, "share_of_its_oxygens_on_Hf": 0.35}}, "Si_O_Si_bridges": 42, "oxygens_on_one_Si": 11, "O_O_bonds": 0}, "structure_from_the_learned_potentials": {"cell_angstrom": [10.5, 10.5, 29.0], "elements": "Si O O Si O O Si O O O O O O O O O O O Si Si O Si O O O O Si Si O O Si O O Si Si O Si O Si Si O O O O Si Si O O O O O O O Si Si O O O Si Si Si O O Si O O O Si O O O Si O Hf Hf O Hf O O O Hf O O Hf O O O O O O Hf Hf Hf O O O O Hf O Hf Hf O O Hf Hf O O Hf O Hf Hf O Hf O Hf O Hf O O O O O Hf O O Hf O O O Hf O O O O O O O O O O O Hf O Hf O O Sn O Sn La O O O O O O La Sn O O Sn O O Sn O O Sn", "tags": "11011001011100100110111101100100010001010000011110010010001101101000101011122212211221222112121122221112122112222112111122112212112121122122111211111111111111111111111", "positions_angstrom": [[1.969, 8.828, 12.924], [3.37, 6.605, 9.777], [6.627, 9.704, 5.303], [9.048, 2.711, 11.968], [8.654, 6.362, 11.812], [6.718, 4.893, 7.497], [4.509, 2.993, 8.21], [5.884, 2.94, 9.081], [7.6, 8.615, 7.595], [9.662, 2.941, 10.428], [6.054, 5.946, 11.492], [5.395, 0.773, 11.866], [5.556, 5.339, 5.16], [1.045, 4.351, 5.82], [4.136, 9.935, 9.849], [8.348, 3.036, 8.16], [1.243, 9.675, 5.434], [7.714, 4.725, 9.963], [2.81, 6.379, 11.31], [0.204, 8.68, 6.21], [5.479, 8.632, 11.799], [5.981, 2.05, 12.732], [2.247, 2.114, 13.147], [1.439, 10.226, 12.226], [4.457, 6.346, 7.279], [7.499, 2.226, 12.042], [5.393, 9.954, 10.935], [7.862, 9.688, 6.38], [9.864, 2.401, 6.123], [2.111, 4.905, 11.403], [4.021, 10.445, 8.319], [7.293, 3.114, 5.712], [2.915, 6.08, 5.186], [0.41, 2.385, 9.556], [3.371, 5.82, 8.342], [4.822, 3.277, 6.63], [7.117, 3.914, 8.74], [9.076, 9.258, 9.785], [1.555, 5.878, 6.076], [7.443, 6.093, 10.76], [3.652, 4.265, 8.759], [3.831, 10.454, 5.199], [1.917, 5.953, 7.657], [3.85, 1.557, 8.409], [6.113, 4.17, 6.158], [1.229, 1.334, 12.179], [6.656, 9.922, 9.858], [9.504, 6.123, 14.453], [2.231, 4.422, 14.543], [1.891, 1.73, 6.052], [5.171, 9.845, 7.338], [1.514, 1.909, 10.639], [8.015, 0.734, 6.868], [0.844, 2.901, 6.557], [8.648, 5.556, 13.24], [9.223, 9.119, 5.702], [2.683, 10.059, 7.484], [0.941, 3.118, 8.17], [10.162, 9.889, 8.877], [7.562, 8.771, 9.224], [2.395, 0.167, 5.997], [2.018, 7.751, 11.679], [3.791, 6.155, 12.661], [8.362, 2.306, 6.689], [10.49, 0.889, 8.896], [4.749, 7.971, 5.28], [0.517, 7.113, 5.819], [4.431, 6.442, 5.665], [7.382, 7.285, 9.689], [0.293, 8.938, 7.817], [9.075, 4.047, 12.869], [5.069, 9.499, 5.739], [7.945, 9.224, 18.164], [6.639, 2.126, 19.656], [9.143, 0.31, 18.715], [3.746, 9.08, 22.021], [4.863, 7.332, 22.31], [6.228, 0.329, 23.782], [2.425, 3.843, 19.907], [3.744, 5.585, 22.022], [4.861, 0.331, 22.307], [10.122, 5.596, 18.207], [10.478, 1.931, 18.169], [7.527, 9.074, 23.411], [3.746, 2.083, 22.02], [10.357, 7.324, 20.17], [8.996, 5.578, 22.022], [6.272, 2.075, 21.824], [8.671, 0.325, 23.832], [3.863, 0.246, 16.251], [9.169, 7.497, 18.425], [2.278, 9.079, 23.414], [1.094, 5.481, 19.677], [3.422, 3.833, 23.834], [5.16, 3.756, 20.117], [7.635, 4.032, 19.318], [8.671, 3.823, 23.831], [4.861, 3.834, 22.307], [8.676, 7.327, 23.838], [7.523, 2.074, 23.408], [3.854, 0.282, 18.413], [9.894, 7.692, 16.409], [2.418, 0.381, 19.945], [2.275, 2.081, 23.41], [3.752, 7.292, 18.398], [0.979, 3.831, 23.784], [8.998, 9.074, 22.021], [1.342, 9.083, 19.759], [0.138, 3.806, 16.332], [10.115, 7.326, 22.313], [10.111, 3.826, 22.308], [1.026, 9.07, 21.83], [7.526, 5.575, 23.411], [10.417, 0.371, 20.27], [6.481, 9.068, 19.632], [3.427, 7.333, 23.84], [1.286, 2.119, 19.724], [7.628, 7.267, 19.817], [2.726, 2.08, 18.087], [5.148, 0.335, 20.044], [6.274, 9.073, 21.826], [6.234, 7.327, 23.784], [3.856, 3.884, 18.401], [2.45, 5.439, 17.983], [6.229, 3.829, 23.782], [2.275, 5.582, 23.413], [5.154, 8.981, 18.059], [1.022, 2.075, 21.826], [5.718, 7.892, 14.849], [9.169, 3.6, 17.729], [6.273, 5.576, 21.825], [0.917, 8.278, 14.024], [1.024, 5.575, 21.828], [10.397, 3.776, 20.153], [7.127, 5.943, 13.909], [3.422, 0.332, 23.832], [8.995, 2.074, 22.018], [5.042, 5.6, 18.262], [0.984, 7.326, 23.789], [0.98, 0.331, 23.783], [7.658, 0.34, 20.108], [6.45, 5.618, 19.69], [5.087, 7.393, 20.153], [10.112, 0.325, 22.308], [7.698, 3.672, 16.298], [6.1, 1.81, 14.339], [7.865, 7.161, 15.478], [4.964, 3.312, 12.497], [5.533, 7.092, 13.02], [1.099, 5.916, 15.891], [7.995, 1.85, 18.105], [8.276, 8.909, 14.604], [2.338, 7.215, 19.845], [3.403, 8.999, 13.651], [7.636, 6.532, 17.287], [3.249, 7.383, 16.346], [1.777, 2.25, 15.819], [4.11, 8.944, 15.544], [10.448, 9.2, 18.346], [10.147, 1.637, 12.539], [10.122, 9.257, 15.189], [0.418, 0.445, 15.53], [4.214, 3.569, 16.296], [3.134, 3.977, 12.891], [5.386, 2.053, 18.025], [2.695, 9.12, 18.244], [5.99, 2.751, 16.12]]}, "structure_after_r2SCAN": {"cell_angstrom": [10.5, 10.5, 29.0], "elements": "Si O O Si O O Si O O O O O O O O O O O Si Si O Si O O O O Si Si O O Si O O Si Si O Si O Si Si O O O O Si Si O O O O O O O Si Si O O O Si Si Si O O Si O O O Si O O O Si O Hf Hf O Hf O O O Hf O O Hf O O O O O O Hf Hf Hf O O O O Hf O Hf Hf O O Hf Hf O O Hf O Hf Hf O Hf O Hf O Hf O O O O O Hf O O Hf O O O Hf O O O O O O O O O O O Hf O Hf O O Sn O Sn La O O O O O O La Sn O O Sn O O Sn O O Sn", "tags": "11011001011100100110111101100100010001010000011110010010001101101000101011122212211221222112121122221112122112222112111122112212112121122122111211111111111111111111111", "positions_angstrom": [[1.977, 8.828, 12.774], [3.395, 6.62, 9.748], [6.627, 9.704, 5.303], [9.052, 2.684, 11.859], [8.599, 6.32, 11.776], [6.718, 4.893, 7.497], [4.509, 2.993, 8.21], [5.885, 2.938, 9.065], [7.6, 8.615, 7.595], [9.71, 3.007, 10.366], [5.985, 5.922, 11.384], [5.405, 0.735, 11.812], [5.556, 5.339, 5.16], [1.045, 4.351, 5.82], [4.126, 9.91, 9.83], [8.348, 3.036, 8.16], [1.243, 9.675, 5.434], [7.723, 4.715, 9.947], [2.802, 6.335, 11.262], [0.204, 8.68, 6.21], [5.554, 8.58, 11.694], [6.04, 2.043, 12.572], [2.284, 2.047, 13.012], [1.42, 10.187, 12.012], [4.457, 6.346, 7.279], [7.514, 2.178, 11.79], [5.406, 9.925, 10.89], [7.862, 9.688, 6.38], [9.864, 2.401, 6.123], [2.17, 4.838, 11.3], [4.021, 10.445, 8.319], [7.293, 3.114, 5.712], [2.915, 6.08, 5.186], [0.415, 2.372, 9.518], [3.371, 5.82, 8.342], [4.822, 3.277, 6.63], [7.117, 3.914, 8.74], [9.078, 9.224, 9.786], [1.555, 5.878, 6.076], [7.403, 6.083, 10.72], [3.652, 4.265, 8.759], [3.831, 10.454, 5.199], [1.917, 5.953, 7.657], [3.85, 1.557, 8.409], [6.113, 4.17, 6.158], [1.253, 1.297, 12.047], [6.654, 9.932, 9.795], [9.429, 6.105, 14.336], [2.127, 4.395, 14.327], [1.891, 1.73, 6.052], [5.171, 9.845, 7.338], [1.56, 1.88, 10.528], [8.015, 0.734, 6.868], [0.844, 2.901, 6.557], [8.56, 5.479, 13.182], [9.223, 9.119, 5.702], [2.683, 10.059, 7.484], [0.941, 3.118, 8.17], [10.191, 9.866, 8.921], [7.564, 8.757, 9.223], [2.395, 0.167, 5.997], [1.966, 7.686, 11.586], [3.764, 6.139, 12.618], [8.362, 2.306, 6.689], [10.431, 0.885, 8.867], [4.749, 7.971, 5.28], [0.517, 7.113, 5.819], [4.431, 6.442, 5.665], [7.376, 7.261, 9.637], [0.293, 8.938, 7.817], [9.004, 3.974, 12.815], [5.069, 9.499, 5.739], [7.952, 9.421, 17.696], [6.685, 2.36, 19.237], [9.173, 0.506, 18.226], [3.771, 9.298, 21.556], [4.888, 7.55, 21.845], [6.254, 0.547, 23.317], [2.453, 4.045, 19.484], [3.77, 5.803, 21.556], [4.886, 0.548, 21.842], [10.186, 5.87, 17.795], [10.558, 2.076, 17.694], [7.552, 9.292, 22.946], [3.771, 2.301, 21.554], [10.415, 7.554, 19.75], [9.022, 5.796, 21.557], [6.298, 2.293, 21.359], [8.696, 0.542, 23.367], [3.732, 0.459, 15.834], [9.188, 7.716, 18.116], [2.303, 9.297, 22.949], [1.158, 5.694, 19.25], [3.447, 4.05, 23.369], [5.184, 3.953, 19.634], [7.666, 4.243, 18.968], [8.696, 4.041, 23.366], [4.886, 4.051, 21.842], [8.701, 7.544, 23.373], [7.548, 2.292, 22.943], [3.864, 0.528, 17.979], [9.674, 7.861, 16.067], [2.456, 0.612, 19.505], [2.301, 2.299, 22.944], [3.751, 7.455, 17.992], [1.005, 4.049, 23.318], [9.023, 9.292, 21.556], [1.371, 9.305, 19.324], [0.146, 4.014, 16.029], [10.14, 7.544, 21.848], [10.136, 4.044, 21.843], [1.052, 9.287, 21.365], [7.551, 5.793, 22.946], [10.438, 0.58, 19.792], [6.494, 9.306, 19.167], [3.452, 7.551, 23.375], [1.331, 2.325, 19.288], [7.677, 7.562, 19.518], [2.764, 2.31, 17.644], [5.172, 0.503, 19.579], [6.299, 9.29, 21.361], [6.259, 7.544, 23.319], [3.905, 4.099, 17.955], [2.488, 5.641, 17.585], [6.255, 4.047, 23.317], [2.3, 5.799, 22.948], [5.179, 9.19, 17.45], [1.048, 2.292, 21.361], [5.716, 7.912, 14.721], [9.264, 3.828, 17.463], [6.299, 5.794, 21.36], [0.893, 8.36, 13.881], [1.049, 5.793, 21.363], [10.391, 3.959, 19.6], [7.027, 5.846, 13.816], [3.447, 0.55, 23.367], [9.02, 2.292, 21.553], [5.054, 5.818, 17.823], [1.009, 7.544, 23.324], [1.005, 0.549, 23.318], [7.692, 0.55, 19.625], [6.529, 5.894, 19.177], [5.126, 7.652, 19.644], [10.137, 0.543, 21.843], [7.8, 4.034, 15.975], [6.303, 1.884, 14.16], [7.777, 7.175, 15.306], [4.987, 3.276, 12.329], [5.506, 7.062, 12.938], [1.1, 6.103, 15.566], [8.049, 2.101, 17.668], [8.135, 8.77, 14.094], [2.363, 7.42, 19.436], [3.428, 9.031, 13.432], [7.557, 6.64, 17.174], [3.196, 7.549, 15.976], [1.531, 2.266, 15.556], [4.176, 9.121, 15.361], [10.486, 9.382, 17.898], [10.166, 1.601, 12.387], [9.884, 9.337, 14.759], [-0.013, 0.577, 15.185], [4.399, 3.874, 15.864], [3.188, 3.923, 12.813], [5.443, 2.217, 17.592], [2.754, 9.327, 17.855], [6.154, 3.021, 15.811]]}, "run_times": ["melt and quench of 2 cells with the learned potential PET-MAD, 64 runs (167 atoms): 2,199 to 6,487 s each on 4 vCPUs (AMD EPYC, Intel Xeon).", "r²SCAN relaxation, 127 runs (167 atoms): 126 to 1,233 s each on 16 vCPUs (AMD EPYC, Intel Xeon).", "HSE06 single point, 4 runs (167 atoms): 661 to 1,401 s each on 16 vCPUs (AMD EPYC, Intel Xeon)."]}